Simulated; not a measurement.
{"formula": "LaBiAl2O6", "space_group": "Imm2", "property": "electronic permittivity and Born charges", "method": {"name": "HSE06 perturbation theory, with the ions held, on the structure from r²SCAN", "program": "dft", "known_error": "In our tests of HSE06 on 19 crystals without moments, the electronic permittivity was typically 2% from the measured one, and at worst 35% too low."}, "notes": ["The indices and the reflectance, at normal incidence, hold well below the gap and above the vibrations, and the polarisability is by Clausius and Mossotti's relation. A single permittivity is a mean over directions, and the single index and the reflectance follow from the mean electronic permittivity. The principal indices are listed lowest first, and the birefringence is their spread.", "Tensors have x along a and y in the plane of a and b, and a Born tensor is that of the atom at its site's listed position, with a row for each direction of the field. An element's sites are numbered in the structure's order.", "The structure's stability wasn't tested in HSE06.", "The values leave out spin–orbit coupling.", "The remaining notes are on the crystal's structure and ground state.", "With spin–orbit coupling a gap in r²SCAN is usually too narrow, so it needn't be nearer the real one than the gap without."], "structure": {"cell": {"a": 5.377, "b": 7.542, "c": 5.423}, "sites": [["La", "2a", 0, 0, 0], ["Bi", "2b", 0, 0.5, 0.0525], ["Al", "4d", 0, 0.2464, 0.4907], ["O", "2a", 0, 0, 0.4446], ["O", "2b", 0, 0.5, 0.4931], ["O", "8e", 0.2455, 0.273, 0.2273]], "relaxed_in": "r²SCAN", "starting_structure": "a calculated one, made by putting other elements into a structure from the Materials Project or the Crystallography Open Database and relaxing it with the learned potential PET-OMat"}, "values": {"electronic_permittivity": 4.74, "refractive_index": 2.18, "principal_refractive_indices": [2.155, 2.184, 2.192], "birefringence": 0.037, "reflectance_below_the_gap": 0.137, "electronic_polarisability_Å3_per_formula_unit": 14.6, "electronic_permittivity_tensor": [[4.81, 0, 0], [0, 4.77, 0], [0, 0, 4.64]], "born_charges_e": [{"site": "La", "mean": 4.37, "tensor": [[4.31, 0, 0], [0, 4.22, 0], [0, 0, 4.58]]}, {"site": "Bi", "mean": 4.91, "tensor": [[5.24, 0, 0], [0, 5.13, 0], [0, 0, 4.35]]}, {"site": "Al", "mean": 3.0, "tensor": [[2.99, 0, 0], [0, 3.04, -0.66], [0, -0.26, 2.97]]}, {"site": "O1", "mean": -2.57, "tensor": [[-2.66, 0, 0], [0, -2.43, 0], [0, 0, -2.63]]}, {"site": "O2", "mean": -2.52, "tensor": [[-2.36, 0, 0], [0, -2.42, 0], [0, 0, -2.76]]}, {"site": "O3", "mean": -2.55, "tensor": [[-2.63, 0.35, -0.15], [0.29, -2.64, 0.2], [-0.02, 0.06, -2.37]]}]}, "ground_state": {"method": "r²SCAN", "program": "dft", "energy_above_hull_meV_per_atom": 34, "magnetic_order": "none"}, "notes_on_the_results": {"notes": ["The remaining notes are on the crystal's structure and ground state.", "The crystal's relaxation began in space group Cm with 10 atoms in the primitive cell, and ended within 0.03 Å of the higher symmetry of space group Imm2.", "Without spin–orbit coupling, a wide gap in r²SCAN of an oxide of Bi is typically within about 10% of the measured edge of absorption."]}, "run_times": {"this_property": ["HSE06 single point (10 atoms, 3×3×3 k-mesh): 10 s on 16 vCPUs (Intel Xeon).", "HSE06 DFPT permittivity and Born charges with their ground state (10 atoms, 3×3×3 k-mesh, further k-points of its own for the field's response): 53 s on 16 vCPUs (Intel Xeon).", "Together these used 17 vCPU-minutes."]}}